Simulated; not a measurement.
{"formula": "HgMoCl5", "space_group": "P-1", "property": "magnetic ground state among collinear orders", "method": {"name": "r²SCAN+U+rVV10 (U = 2.7 eV on Mo)", "program": "dft", "known_error": "On oxides and halides with a U in our tests, it told rightly whether a magnet has a net moment or is an antiferromagnet in 158 of 184, missed measured ordered moments by 0.3 μB on average, and gave an order to 10 of 11 that really have none. Its competing phases and elements may have used any of our builds. Put on one zero, their energies agreed within 0.13 meV per atom in nine of ten, but about one magnetic run in fifty ended in another state."}, "notes": ["The moments are spins alone, and a site's is that within a sphere whose radius is about 0.4 of its atom's shortest bond. That holds only a third to three quarters of a 4d or 5d ion's spin.", "A label such as Mo1 counts that element's sites, in the structure's order.", "The values with spin–orbit coupling rest on a further run, with no atom moved and the spins started along c. All the others leave it out."], "caution": "Some of these results are doubtful; see the notes after them.", "values": {"magnetic_order": "ferrimagnetic", "kind_of_order_is_decided_in_this_method": true, "net_moment_μB_per_formula_unit": 0.0, "site_moments_μB": {"Mo1": 2.09, "Mo2": -2.09}, "with_spin_orbit": {"sizes_of_spin_moments_μB": {"Mo": 2.09}}, "without_it_on_the_same_k_points": {"sizes_of_spin_moments_μB": {"Mo": 2.09}}, "list_of_orders_from_another_structure_or_filling": [{"order": "spins opposed in all of the Mo1–Mo2 pairs at 3.12 Å, all of the Mo1–Mo1 pairs at 7.18 Å and none of the Mo1–Mo2 pairs at 8.97 Å (0.6 to 2.1 μB on Mo)", "energy_meV_per_magnetic_atom": -2.8}, {"order": "spins opposed in all of the Mo1–Mo2 pairs at 3.12 Å, all of the Mo1–Mo1 pairs at 7.18 Å and all of the Mo1–Mo2 pairs at 8.97 Å (0.6 to 2.1 μB on Mo)", "energy_meV_per_magnetic_atom": -2.8}, {"order": "parallel spins on Mo1 with Mo2 opposed (0.6 to 2.1 μB on Mo)", "energy_meV_per_magnetic_atom": -2.6}, {"order": "parallel spins (0.8 to 2.1 μB on Mo)", "energy_meV_per_magnetic_atom": 0}]}, "structure": {"cell": {"a": 6.238, "b": 7.177, "c": 9.679, "alpha": 82.14, "beta": 67.66, "gamma": 81.05}, "sites": [["Hg", "2i", 0.2115, 0.4063, 0.5972], ["Mo", "1a", 0, 0, 0], ["Mo", "1d", 0.5, 0, 0], ["Cl", "2i", -0.0175, 0.7666, 0.4936], ["Cl", "2i", 0.1457, 0.2164, 0.1128], ["Cl", "2i", 0.2415, 0.7442, 0.0909], ["Cl", "2i", 0.3725, 0.0299, 0.7835], ["Cl", "2i", 0.4094, 0.5477, 0.707]], "relaxed_in": "r²SCAN+U+rVV10 (U = 2.7 eV on Mo)", "starting_structure": "a calculated one from the Alexandria database"}, "ground_state": {"method": "r²SCAN+U+rVV10", "program": "dft", "energy_above_hull_meV_per_atom": 64}, "notes_on_the_results": {"notes": ["By their coarse meshes of k-points, the list's energies can be several meV off.", "The runs in the list of orders had another structure, spin state or filling of the orbitals than the ground state, so their energies don't measure the coupling of its spins.", "Started from a learned potential's guess instead, DFT relaxes the crystal into another form, with space group C2/m and 27.50 Å³ per atom, which is 5 meV per atom lower, and which the energy above the hull doesn't count. That form is ferrimagnetic, with moments of up to 2.09 μB within atomic spheres.", "Its opposed Mo moments are equal, as in an antiferromagnet, and it counts as ferrimagnetic only because no symmetry relates their sites. Spins are opposed in all of the Mo1–Mo2 pairs at 3.12 Å.", "No state is clearly lower than this one, of those found from 25 collinear starts. The list's distances and energies, per Mo, are from rougher runs with fewer k-points, on one structure close to the final one. The order that ends lowest has all of Mo1–Mo2 at 3.12 Å, none of Mo1–Mo1 at 7.18 Å and all of Mo1–Mo2 at 8.97 Å opposed. With the two compared states relaxed and with the full k-points, this state lies 130 meV per Mo below parallel spins. In rougher runs, whose k-points may differ, another magnetic order lies only 2.6 meV per Mo above the one that is given, and has a gap in r²SCAN+U+rVV10 that is about 0.4 eV narrower. The list leaves out further states, from −0.2 up.", "Parallel spins gain 238 meV per Mo when they are relaxed from the opposed order's symmetrised structure and larger moments. That shifts atoms by up to 0.61 Å, and the gain includes any tilts or other moves that come with it. The comparison of the orders is with that state.", "Parallel spins lie far closer to this order in the list, so they have a lower state than the one that was relaxed. The final difference is then too large for a coupling of the spins.", "A run that starts from free atoms' orbitals, with high parallel spins, ends instead in a metal. Before DFT's relaxation, which may have begun from a structure that a learned potential had relaxed, that lies 12 meV per atom above the lowest state that a search of the orbitals finds.", "A U works against bonds between atoms of Mo or W, and favours moments in their place. In our tests the U stretched the Mo–Mo pairs of four halides 0.6 to 0.7 Å beyond their measured lengths, which r²SCAN alone missed by 0.2 to 0.3. It stretched two other crystals' by 0.2, and left several as they were. In this crystal, atoms of Mo or W have moments, and their polyhedra share edges or faces. Not all such neighbours really bond. But if these do, their moments, their couplings and the gap may be false, and a form with shorter bonds may be more stable.", "The gap in r²SCAN+U+rVV10 may be too narrow, but a U on Mo or W can also open a gap in a crystal that is really a metal."]}}